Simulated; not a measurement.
{"formula": "RhIrGa2", "space_group": "P4/mmm", "property": "electric field gradients and quadrupole couplings", "method": {"name": "r²SCAN", "program": "dft", "known_error": "In our tests on 74 crystals, 83 quadrupole couplings of various elements lay typically 10% from the measured ones, and within 25% four times in five, though small ones can be far off."}, "notes": ["Spin–orbit coupling is left out, which can move the gradients at and beside Ir. In our tests it moved some heavy elements' by next to nothing, and Bi's in Bi₂Se₃ by over half."], "caution": "Some of these results are doubtful; see the notes after them.", "structure": {"cell": {"a": 4.279, "c": 2.993}, "sites": [["Rh", "1a", 0, 0, 0], ["Ir", "1c", 0.5, 0.5, 0], ["Ga", "2e", 0, 0.5, 0.5]], "relaxed_in": "r²SCAN", "starting_structure": "a calculated one from the Alexandria database"}, "values": {"sites": null}, "ground_state": {"method": "r²SCAN", "program": "dft", "energy_above_hull_meV_per_atom": 4, "magnetic_order": "none"}, "notes_on_the_results": {"notes": ["The gradients are for atoms at rest. Vzz is the tensor's principal value of largest size, in 10²¹ V/m², and η its asymmetry. C_Q is the size of eQVzz/h, for ¹⁹¹Ir, which has spin 3/2 and Q = +816 mb (Stone, IAEA, INDC(NDS)-0833, 2021). None is given as a value, since a gradient at Ir didn't settle.", "The gradient at Ir didn't settle, since its Vzz of about −0.23 changes by 0.14 on a coarser mesh of k-points.", "Vzz at other sites: Rh −1.03, Ga −1.37 (with η = 0.87, so of unsure sign).", "At another element's site that isn't called unsure, a coarser mesh of k-points may change the gradient by up to a quarter, or by 0.04 × 10²¹ V/m² where it is small."]}, "run_times": {"this_property": ["r²SCAN single point with electric field gradients (4 atoms, 17,576 k-points, 800 eV cutoff): 60 s on 16 vCPUs (AMD EPYC).", "r²SCAN single point with electric field gradients (4 atoms, 7,056 k-points, 800 eV cutoff): 88 s on 4 vCPUs (AMD EPYC).", "Together these used 22 vCPU-minutes."]}}